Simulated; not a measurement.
{"formula": "RbMgAlS3", "space_group": "Cmcm", "property": "relaxed structure and formation energy", "method": {"name": "r²SCAN", "program": "dft", "known_error": "On compounds other than oxides and halides in our tests, it missed measured formation enthalpies by 0.06 eV per atom and volumes by 1.6% on average. Its competing phases and elements may have used any of our builds. Put on one zero, their energies agreed within 0.13 meV per atom in nine of ten, but about one magnetic run in fifty ended in another state."}, "notes": ["A learned potential took the relaxation's first steps, and DFT finished it. No distortion of lower symmetry was looked for, except any that an order of spins or orbitals brings, so the crystal may be unstable against one.", "The hull is built from a list of measured and predicted phases of these elements, in the same method. Most of those were relaxed by a learned potential and then loosely by DFT, which in a few left the potential's cell as it was.", "A label such as S1 counts that element's sites, in the structure's order.", "The formation energy is relative to bcc Rb, hcp Mg, fcc Al and orthorhombic S₈.", "Our list of phases has no other structure of this formula, so none was compared.", "The gap in r²SCAN is typically 20 to 30% too narrow, by our tests."], "values": {"formation_energy_eV_per_atom": -1.535, "energy_above_hull_meV_per_atom": 45, "cohesive_energy_eV_per_atom": 4.02, "band_gap_eV": 3.55, "gap_is_direct": true, "least_direct_gap_eV": 3.55, "density_g_per_cm3": 2.66, "volume_Å3_per_atom": 24.26, "magnetic_order": "none", "dimensions_of_bonding": 3, "is_polar": false, "nearest_neighbours_Å": {"Al–S": 2.2, "Mg–S": 2.6, "Rb–S": 3.37}, "neighbours": {"Rb": "8 S (2 at 3.37, 4 at 3.46 and 2 at 3.81 Å), 2 Rb at 3.77 Å and 2 Al at 3.81 Å", "Mg": "6 S (4 at 2.60 and 2 at 2.71 Å) [MgS₆ octahedron, angles 87 to 93°]", "Al": "4 S (2 at 2.20 and 2 at 2.33 Å) [AlS₄ tetrahedron, angles 107 to 119°]", "S1": "2 Al at 2.33 Å (108° apart), 2 Mg at 2.71 Å and 2 Rb at 3.37 Å", "S2": "1 Al at 2.20 Å, 2 Mg at 2.60 Å and 3 Rb (2 at 3.46 and 1 at 3.81 Å)"}, "shortest_distances_of_other_pairs_Å": {"Mg–Al": 3.24, "Mg–Mg": 3.77, "Al–Al": 3.77}, "lowest_mixture_of_other_formulas": [{"formula": "RbAlS2", "space_group": "C2/c", "share_of_atoms": 0.667, "formation_energy_eV_per_atom": -1.531, "structure_is_from": "Alexandria"}, {"formula": "MgS", "space_group": "Fm-3m", "share_of_atoms": 0.333, "formation_energy_eV_per_atom": -1.677, "structure_is_from": "the Materials Project"}], "energy_above_that_mixture_meV_per_atom": 45}, "structure": {"cell": {"a": 3.772, "b": 14.958, "c": 10.322}, "sites": [["Rb", "4c", 0, 0.2576, 0.25], ["Mg", "4a", 0, 0, 0], ["Al", "4c", 0, 0.5363, 0.25], ["S", "4c", 0, 0.9446, 0.25], ["S", "8f", 0, 0.389, 0.5661]], "relaxed_in": "r²SCAN", "before_relaxation": {"source": "a calculated one from the Alexandria database", "space_group": "Cmcm", "cell": {"a": 3.781, "b": 15.14, "c": 10.469}, "sites": [["Rb", "4c", 0, 0.2548, 0.25], ["Mg", "4a", 0, 0, 0], ["Al", "4c", 0, 0.5338, 0.25], ["S", "4c", 0, 0.9423, 0.25], ["S", "8f", 0, 0.3908, 0.5682]]}}, "notes_on_the_results": {"notes": ["Through its 6 S, Mg shares edges with 2 Mg and 4 Al, and corners with 2 Mg (Mg–S–Mg 144°). Through its 4 S, Al shares edges with 4 Mg, and corners with 2 Al (Al–S–Al 108°). That count leaves out Rb.", "No moments survive from a start with parallel spins.", "The band gap is direct, at the zone-boundary point k = (0, 1, 0). Here k is in the reciprocal axes of the conventional cell."]}, "run_times": {"relaxation_and_ground_state": ["The learned potential PET-MAD, first guess at the structure, which DFT may not use (12 atoms): 11 s on 4 vCPUs (AMD EPYC).", "r²SCAN single point, 2 runs (12 atoms): 13 s (144 k-points) and 16 s (48 k-points, spin-polarised) on 4 vCPUs (Intel Xeon).", "r²SCAN relaxation (12 atoms, 48 k-points, 5 steps): 17 s on 4 vCPUs (Intel Xeon).", "r²SCAN single point with band energies (12 atoms, 48 k-points, bands at 66 k-points): 4 s on 16 vCPUs (AMD EPYC).", "r²SCAN single point with band energies, 2 runs (12 atoms, 48 k-points): 9 s (bands at 7 k-points) and 11 s (bands at 16 k-points) on 4 vCPUs (Intel Xeon).", "Together these used 6.2 vCPU-minutes."]}}